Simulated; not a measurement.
{"formula": "TaV2Al4", "space_group": "I4/mmm", "property": "magnetic moments under pressure", "method": {"name": "r²SCAN, from cells of slightly less and more volume with the shape and atoms relaxed, at 0 K", "program": "dft", "known_error": "In our tests of r²SCAN on three strongly magnetic metals, the net moment's fall with pressure was within 12% of the measured one in two of them, but three times too small in YFe₂, and in 29 crystals whose d ln m/d ln V was 1 or more, another meta-GGA found no magnetic order in half, and typically differed by a factor of two in the rest."}, "notes": ["The values leave out spin–orbit coupling.", "The remaining notes are on the crystal's structure and ground state.", "r²SCAN can give a metal moments that are too large, or that the real one lacks, and can choose the wrong order."], "values": {"log_moment_slope_with_log_volume": 2.06, "hydrostatic_bulk_modulus_GPa": 137}, "structure": {"cell": {"a": 6.461, "c": 5.094}, "sites": [["Ta", "2a", 0, 0, 0], ["V", "4d", 0, 0.5, 0.25], ["Al", "8h", 0.3019, 0.3019, 0]], "relaxed_in": "r²SCAN", "starting_structure": "a calculated one from the Alexandria database"}, "ground_state": {"method": "r²SCAN", "program": "dft", "energy_above_hull_meV_per_atom": 42, "magnetic_order": "antiferromagnetic"}, "notes_on_the_results": {"notes": ["With 2% less and more volume (steps of 0.02 in ln V), and the shape and atoms relaxed, in the same magnetic order, the pressure changes by +2.86 and −2.63 GPa, which is a bulk modulus of 137 GPa. Each 1% of volume changes a by 0.31% and c by 0.39%.", "The integral of the spin density's size, which is 0.59 μB per atom, changes by −4.12% when squeezed and by +4.13% when stretched, so d ln m/d ln V is 2.06."]}, "run_times": {"this_property": ["r²SCAN relaxation in a fixed cell, 5 runs (14 atoms, 432 k-points, spin-polarised): from 9 s (1 step) to 47 s (3 steps) on 16 vCPUs, summing to 2.2 min."]}}